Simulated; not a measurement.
{"formula": "La2MgZnTe5", "space_group": "Cmc2_1", "property": "point defect", "of": {"defect": "Al on Zn's site"}, "method": {"name": "r²SCAN+rVV10 supercell at one k-point, searched from several starting structures in PBEsol, corrected for its size, and set against HSE06's band edges", "program": "VASP 6.6.1, with our DFT code for the band edges and the permittivity, and pydefect 0.10.1 for the correction"}, "notes": ["Charges from +1 to −1 were calculated, in a supercell of 54 atoms whose images lie 11.5 Å apart. There, at one mean-value k-point, away from Γ, VASP relaxed ten defect structures with PBEsol, and then, with r²SCAN+rVV10, the best at each charge that the defect held. A relaxation stops, often at its first step in the second functional, once it is predicted to gain under 4 meV more in the first or 8 meV in the second, and that gain is counted. One that runs out of steps may have up to 50 meV left. The size correction (after Kumagai and Oba) uses a static permittivity of 19 to 20 by axis.", "Only the nearest neighbours are listed, so longer bonds may be left out.", "The remaining notes are on the crystal's structure and ground state.", "Without spin–orbit coupling, a narrow gap in r²SCAN+rVV10 of a compound of Sb, Te, Hg or Tl can be too wide as well as too narrow.", "With spin–orbit coupling a gap in r²SCAN+rVV10 is usually too narrow, so it needn't be nearer the real one than the gap without."], "caution": "Some of these results are doubtful; see the notes after them.", "values": {"host_band_gap_eV": 1.37, "stable_charges": [1, 0], "further_charges_may_be_stable": true, "transition_levels": [{"charges": "+1/0", "above_valence_band_eV": 1.34, "below_conduction_band_eV": 0.04, "kind": "shallow donor"}], "formation_energy_with_fermi_level_at_valence_band_top_eV": {"+1": -0.84, "0": 0.49}, "formation_energy_with_fermi_level_in_mid_gap_eV": -0.16, "growth_for_these_energies": {"favours_the_defect": "most", "chemical_potentials_from_elements_at_0_K_eV": {"Al": 0.0, "Zn": -0.07}, "in_equilibrium_with": ["the phases into which the crystal would decompose, in its place", "elemental Al", "solid La₂Te₃ (structure by analogy)", "solid MgTe from the Materials Project", "solid ZnTe from the Materials Project", "solid La₃MgAlTe₇ (structure by analogy)"]}}, "structure": {"cell": {"a": 4.366, "b": 19.011, "c": 12.95}, "sites": [["La", "4a", 0, 0.1132, 0], ["La", "4a", 0, 0.1307, 0.3839], ["Mg", "4a", 0, 0.2025, 0.6738], ["Zn", "4a", 0, 0.4367, 0.2318], ["Te", "4a", 0, 0.0468, 0.6246], ["Te", "4a", 0, 0.2861, 0.0231], ["Te", "4a", 0, 0.3103, 0.3335], ["Te", "4a", 0, 0.3544, 0.688], ["Te", "4a", 0, 0.4977, 0.9078]], "relaxed_in": "r²SCAN+rVV10", "starting_structure": "a calculated one from the Alexandria database"}, "ground_state": {"method": "r²SCAN+rVV10", "program": "our DFT code", "energy_above_hull_meV_per_atom": 21, "magnetic_order": "none"}, "notes_on_the_results": {"notes": ["Aligned by the mean electrostatic potential, HSE06's valence-band top lies 0.24 eV below r²SCAN+rVV10's, and its conduction-band bottom 0.07 eV above r²SCAN+rVV10's, whose gap is 1.06 eV with the supercell's settings. These values leave out spin–orbit coupling, which narrows the ground state's gap by 0.20 eV. Unless it is said below, a deep level stays put while those edges move, so its depth changes by that edge's shift.", "The level (+1/0) is shallow: no deeper state of its electron was found by a search that began in PBEsol, and a hydrogen-like model with a calculated band mass of 0.97 free-electron masses binds it by roughly 0.035 eV.", "At a charge of +1, it has 4 Te at 2.61 to 2.66 Å, where Zn had 4 Te at 2.60 to 2.74 Å.", "These energies put the crystal 21 meV per atom above its competing phases of other formulas, which is within the functional's error, so it is taken as level with them, which narrows the chemical potentials' range or fixes them.", "Much of the conduction-band bottom lies on La, whose 4f levels r²SCAN+rVV10 misplaces, so the defect's levels are less sure than usual. At a charge of −1 the extra electrons spread widely from each of the search's usual starting structures that settled in PBEsol, whose conduction band lies too low. So four distorted starting structures were relaxed again at a k-point where that band lies 0.11 eV higher. None gave a settled structure with those electrons localised in the gap. A DX centre isn't ruled out.", "With the Fermi level at the valence-band top, the formation energy is 2.59 eV at a charge of −1. By these runs that charge is never stable, and in a larger cell the defect may not keep it.", "With the Fermi level less than 0.84 eV above the valence-band top its energy is below zero, so it would form until it had pushed the Fermi level back."], "on_the_method": {"known_error": "Twenty donors' levels were 0.15 eV from measured ones on average, but the seven deeper than 0.1 eV were 0.4 off and the worst 1.4; formation energies were 0.5 eV off for Schottky and Frenkel pairs, nearly all in halides, and a like calculation of neutral oxygen vacancies was 0.8 eV off."}}, "run_times": {"this_property": ["Our DFT code, r²SCAN single point, 2 runs (18 atoms): 21 s (20 k-points) and 51 s (80 k-points) on 4 vCPUs (AMD EPYC).", "Our DFT code, r²SCAN single point with band energies (18 atoms, 20 k-points, bands at 48 k-points): 22 s on 16 vCPUs (AMD EPYC).", "Our DFT code, r²SCAN single point with band energies, 2 runs (18 atoms): 28 s (60 k-points, bands at 4 k-points) and 34 s (20 k-points, bands at 16 k-points) on 4 vCPUs (AMD EPYC).", "Our DFT code, HSE06 single point with band energies (18 atoms, 48 k-points, bands at 1 k-point): 13 min on 32 vCPUs (AMD EPYC).", "Our DFT code, r²SCAN DFPT Γ-point phonons, permittivity and Born charges with their ground state (18 atoms, 81 k-points, further k-points of its own for the field's response): 5.0 min on 16 vCPUs (AMD EPYC).", "pydefect, finite-size charge corrections, 10 runs: 2 to 3 s each on 4 vCPUs (Intel Xeon), summing to 22 s.", "Its runs, timed or not, include those on the perfect crystal, and any on an element, but not those behind its hull of competing phases."]}}